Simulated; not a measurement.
{"formula": "ZnO", "space_group": "P6_3mc", "property": "the electronic permittivity and Born charges in a chosen functional, on the same structure", "method": {"name": "the electrons' response, starting from the crystal as relaxed in r²SCAN", "program": "our DFT code", "settings": {"functional": "pbesol"}, "run_in": "PBEsol", "as_run": ["Our DFT code calculated the response to a field by perturbation theory in PBEsol, on the structure from r²SCAN."], "by_quantity": ["birefringence: PBEsol, on the structure from r²SCAN, of the electrons alone, at long wavelengths; in size", "electronic permittivity: PBEsol, on the structure from r²SCAN", "refractive index: PBEsol, on the structure from r²SCAN, of the electrons alone, at long wavelengths"], "in_general": "Perturbation theory in the chosen functional, with no U, gives the electrons' response to a uniform field, with local fields and exchange and correlation. The structure and magnetic order stay the ground state's, so a difference between functionals is the electrons' alone. Against about 20 crystals' measurements, the mean permittivity in PBEsol was typically 10% high, in r²SCAN 4% high and in HSE06 2% off, more at narrow gaps. Our DFT code, or in a repeat VASP, gives the permittivity and the Born charges, and our own scripts impose the crystal's symmetry and the charges' sum rule, and take square roots for the indices."}, "notes": ["Our DFT code calculated the response to a field by perturbation theory in PBEsol, on the structure from r²SCAN."], "structure": {"cell": {"a": 3.236, "c": 5.21}, "sites": [["Zn", "2b", "1/3", "2/3", 0], ["O", "2b", "1/3", "2/3", 0.3798]], "relaxed_in": "r²SCAN", "starting_structure": "a measured one from the Crystallography Open Database"}, "values": {"electronic_permittivity_in_PBEsol": 5.32, "refractive_index_in_PBEsol": 2.307, "birefringence_in_PBEsol": 0.008}, "notes_on_the_results": {"notes": ["Electronic permittivity ε∞, with the ions held: 5.31 in the plane of a and b and 5.35 along c, with a mean of 5.32. Well below the gap and above the vibrations, the mean gives a refractive index of 2.307, and the birefringence is 0.008, with the higher index for a field along c.", "Born charges in e, as means over directions: Zn +2.13, O −2.13."]}, "run_times": {"this_calculation": ["Our DFT code, PBEsol single point (4 atoms, 600 k-points): 2 s on 4 vCPUs (Intel Xeon).", "Our DFT code, PBEsol DFPT permittivity and Born charges with their ground state (4 atoms, 600 k-points, 1,568-point non-uniform k-mesh for the field's response in a reduced basis): 45 s on 4 vCPUs (Intel Xeon).", "Together these used 3.1 vCPU-minutes."]}}